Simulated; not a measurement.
{"formula": "Ba2Mg4InGe3", "space_group": "P-4m2", "property": "relaxed structure and formation energy", "method": {"name": "r²SCAN", "program": "dft", "known_error": "On alloys and other crystals with few anions or none in our tests, it missed measured formation enthalpies by 0.05 eV per atom and volumes by 1.5% on average. Its competing phases and elements may have used any of our builds. Put on one zero, their energies agreed within 0.13 meV per atom in nine of ten, but about one magnetic run in fifty ended in another state."}, "notes": ["A learned potential took the relaxation's first steps, and DFT finished it. No distortion of lower symmetry was looked for, except any that an order of spins or orbitals brings, so the crystal may be unstable against one.", "The hull is built from a list of measured and predicted phases of these elements, in the same method. Most of those were relaxed by a learned potential and then loosely by DFT, which in a few left the potential's cell as it was.", "The states at the Fermi level are averaged over about 0.1 eV.", "A label such as Mg1 counts that element's sites, in the structure's order.", "Our list of phases has no other structure of this formula, so none was compared."], "structure": {"cell": {"a": 4.691, "c": 11.697}, "sites": [["Ba", "2g", 0, 0.5, 0.2432], ["Mg", "1a", 0, 0, 0], ["Mg", "1b", 0.5, 0.5, 0], ["Mg", "2g", 0, 0.5, 0.6408], ["In", "1c", 0.5, 0.5, 0.5], ["Ge", "1d", 0, 0, 0.5], ["Ge", "2g", 0, 0.5, 0.8702]], "relaxed_in": "r²SCAN", "before_relaxation": {"source": "a calculated one from the Alexandria database", "space_group": "P-4m2", "cell": {"a": 4.732, "c": 11.717}, "sites": [["Ba", "2g", 0, 0.5, 0.2447], ["Mg", "1a", 0, 0, 0], ["Mg", "1b", 0.5, 0.5, 0], ["Mg", "2g", 0, 0.5, 0.6387], ["In", "1c", 0.5, 0.5, 0.5], ["Ge", "1d", 0, 0, 0.5], ["Ge", "2g", 0, 0.5, 0.8699]]}}, "values": {"formation_energy_eV_per_atom": -0.5, "energy_above_hull_meV_per_atom": 41, "cohesive_energy_eV_per_atom": 3.0, "band_gap_eV": 0.0, "states_at_fermi_level_per_eV_per_atom": 0.29, "unenhanced_sommerfeld_coefficient_mJ_per_K2_per_mol_of_atoms": 0.69, "density_g_per_cm3": 4.55, "volume_Å3_per_atom": 25.74, "magnetic_order": "none", "dimensions_of_bonding": 3, "is_polar": false, "nearest_neighbours_Å": {"Mg–Ge": 2.68, "Mg–In": 2.87, "Ba–Ge": 3.57}, "neighbours": {"Ba": "6 Ge (4 at 3.57 and 2 at 3.81 Å), 8 Mg (4 at 3.58 and 4 at 3.69 Å) and 2 In at 3.81 Å [1 more Ge at 4.36 Å]", "Mg1 and Mg2": "4 Ge at 2.79 Å, 4 Mg at 3.32 Å and 4 Ba at 3.69 Å", "Mg3": "3 Ge (1 at 2.68 and 2 at 2.87 Å), 2 In at 2.87 Å and 4 Ba at 3.58 Å", "In": "4 Mg at 2.87 Å, 4 Ge at 3.32 Å and 4 Ba at 3.81 Å [distorted cuboctahedron]", "Ge1": "4 Mg at 2.87 Å, 4 In at 3.32 Å and 4 Ba at 3.81 Å [distorted cuboctahedron]", "Ge2": "5 Mg (1 at 2.68 and 4 at 2.79 Å) and 4 Ba at 3.57 Å"}, "lowest_mixture_of_other_formulas": [{"formula": "Ba5Mg19Ge12", "space_group": "P-62m", "share_of_atoms": 0.514, "formation_energy_eV_per_atom": -0.485, "structure_is_by_analogy": true}, {"formula": "BaMg2Ge2", "space_group": "I4/mmm", "share_of_atoms": 0.25, "formation_energy_eV_per_atom": -0.556, "structure_is_from": "the Materials Project"}, {"formula": "BaIn2", "space_group": "Imma", "share_of_atoms": 0.15, "formation_energy_eV_per_atom": -0.655, "structure_is_from": "the Materials Project"}, {"formula": "BaMgGe", "space_group": "P4/nmm", "share_of_atoms": 0.086, "formation_energy_eV_per_atom": -0.643, "structure_is_from": "the Materials Project"}], "energy_above_that_mixture_meV_per_atom": 41}, "notes_on_the_results": {"notes": ["The formation energy is relative to bcc Ba, hcp Mg, tetragonal In and diamond Ge.", "No moments survive from a start with parallel spins."]}, "run_times": {"relaxation_and_ground_state": ["The learned potential PET-MAD, first guess at the structure, which DFT may not use (10 atoms): 14 s on 4 vCPUs (AMD EPYC).", "r²SCAN single point, 4 runs (10 atoms): from 8 s (128 k-points, light settings) to 16 s (384 k-points) on 4 vCPUs (AMD EPYC), summing to 52 s.", "r²SCAN relaxation, 2 runs (10 atoms): 13 s (144 k-points, 5 steps) and 18 s (384 k-points, 4 steps) on 16 vCPUs (AMD EPYC).", "r²SCAN single point with band energies (10 atoms, 196 k-points, bands at 101 k-points): 13 s on 16 vCPUs (AMD EPYC).", "Together these used 16 vCPU-minutes."]}}